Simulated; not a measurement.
{"formula": "AlTiTaO6", "space_group": "P4_2nm", "property": "relaxed structure and formation energy", "method": {"name": "r²SCAN", "program": "dft", "known_error": "On oxides and halides in our tests, it missed measured formation enthalpies by 0.07 eV per atom and volumes by 1% on average. Its competing phases and elements may have used any of our builds. Put on one zero, their energies agreed within 0.13 meV per atom in nine of ten, but about one magnetic run in fifty ended in another state."}, "notes": ["The values with spin–orbit coupling rest on a further run, with no atom moved. All the others leave it out.", "The hull is built from a list of measured and predicted phases of these elements, in the same method. Most of those were relaxed by a learned potential and then loosely by DFT, which in a few left the potential's cell as it was.", "In our tests the cohesive energies of 22 transition metals missed by 0.4 eV per atom on average, and a compound carries its elements' errors in proportion.", "A label such as O1 counts that element's sites, in the structure's order.", "The formation energy is relative to fcc Al, ω-Ti (lower in r²SCAN than its usual form), bcc Ta and O₂ molecules.", "Our list of phases has no other structure of this formula, so none was compared.", "The relaxed crystal is itself among the listed phases, one from the Materials Project.", "The gap in r²SCAN is typically 20 to 30% too narrow, by our tests."], "caution": "Some of these results are doubtful; see the notes after them.", "structure": {"cell": {"a": 4.575, "c": 8.867}, "sites": [["Al", "2a", 0, 0, 0], ["Ti", "2a", 0, 0, 0.3311], ["Ta", "2a", 0, 0, 0.6661], ["O", "4c", 0.1918, 0.1918, 0.1624], ["O", "4c", 0.1955, 0.1955, 0.8379], ["O", "4c", 0.2008, 0.2008, 0.4988]], "relaxed_in": "r²SCAN", "before_relaxation": {"source": "a calculated one from the Materials Project", "space_group": "P4_2nm", "cell": {"a": 4.627, "c": 8.934}, "sites": [["Al", "2a", 0, 0, 0], ["Ti", "2a", 0, 0, 0.3308], ["Ta", "2a", 0, 0, 0.666], ["O", "4c", 0.1915, 0.1915, 0.1625], ["O", "4c", 0.1951, 0.1951, 0.8374], ["O", "4c", 0.2006, 0.2006, 0.4988]]}}, "values": {"formation_energy_eV_per_atom": -3.223, "energy_above_hull_meV_per_atom": 25, "cohesive_energy_eV_per_atom": 6.92, "band_gap_eV": 2.48, "gap_is_direct": true, "least_direct_gap_eV": 2.48, "density_g_per_cm3": 6.29, "volume_Å3_per_atom": 10.31, "magnetic_order": "none", "formation_energy_with_spin_orbit_eV_per_atom": -3.222, "band_gap_with_spin_orbit_eV": 2.47, "least_direct_gap_with_spin_orbit_eV": 2.47, "dimensions_of_bonding": 3, "is_polar": true, "nearest_neighbours_Å": {"Al–O": 1.9, "Ti–O": 1.94, "Ta–O": 1.97}, "neighbours": {"Al": "6 O (2 at 1.90, 2 at 1.91 and 2 at 1.94 Å) [AlO₆ octahedron, angles 82 to 98°]", "Ti": "6 O (2 at 1.94, 2 at 1.97 and 2 at 1.98 Å) [TiO₆ octahedron, angles 79 to 99°]", "Ta": "6 O (2 at 1.97, 2 at 1.98 and 2 at 1.99 Å) [TaO₆ octahedron, angles 79 to 99°]", "O1": "1 Al at 1.90 Å, 1 Ti at 1.94 Å and 1 Ta at 1.99 Å", "O2": "1 Al at 1.91 Å, 1 Ti at 1.97 Å and 1 Ta at 1.98 Å", "O3": "1 Al at 1.94 Å, 1 Ta at 1.97 Å and 1 Ti at 1.98 Å"}, "shortest_distances_of_other_pairs_Å": {"Al–Ti": 2.94, "Al–Ta": 2.96, "Ti–Ta": 2.97}, "lowest_mixture_of_other_formulas": [{"formula": "AlTaO4", "space_group": "Pbcn", "share_of_atoms": 0.667, "formation_energy_eV_per_atom": -3.209, "structure_is_from": "the Materials Project"}, {"formula": "TiO2", "space_group": "I4_1/amd", "share_of_atoms": 0.333, "formation_energy_eV_per_atom": -3.326, "structure_is_from": "the Materials Project"}], "energy_above_that_mixture_meV_per_atom": 25}, "notes_on_the_results": {"notes": ["A learned potential took the relaxation's first steps, and DFT finished it. Its relaxation looked for no distortion of lower symmetry, except any that an order of spins or orbitals brings. A separate calculation of its harmonic phonons, in the same method, gave an imaginary mode. That may mean that the crystal would distort at 0 K. These values are for the structure as given.", "Through its 6 O, Al shares edges with 1 Ti and 1 Ta, and corners with 4 Ti and 4 Ta. Through its 6 O, Ti shares edges with 1 Al and 1 Ta, and corners with 4 Al and 4 Ta. Through its 6 O, Ta shares edges with 1 Al and 1 Ti, and corners with 4 Al and 4 Ti.", "The TiO₂ in the mixture lies 14 meV per atom below its usual form, which is in space group P4_2/mnm (COD 9001681).", "No moments survive from a start with parallel spins.", "The band gap is direct, at Γ."]}, "run_times": {"relaxation_and_ground_state": ["The learned potential PET-MAD, first guess at the structure, which DFT may not use (18 atoms): 12 s on 4 vCPUs (AMD EPYC).", "r²SCAN single point, 3 runs (18 atoms): from 9 s (36 k-points) to 19 s (192 k-points) on 4 vCPUs (AMD EPYC), summing to 47 s.", "r²SCAN relaxation (18 atoms, 75 k-points, 6 steps): 22 s on 4 vCPUs (AMD EPYC).", "r²SCAN single point with band energies, 2 runs (18 atoms, 75 k-points): 11 s (bands at 3 k-points) and 22 s (bands at 58 k-points) on 4 vCPUs (AMD EPYC).", "r²SCAN+SOC single point with band energies (18 atoms, 36 k-points, bands at 10 k-points): 12 s on 16 vCPUs (AMD EPYC).", "Together these used 11 vCPU-minutes."]}}